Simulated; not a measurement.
{"formula": "MnAlO4", "space_group": "I4_1md", "property": "Bader charges", "method": {"name": "r²SCAN+U (U = 1.7 eV on Mn), with Bader's analysis of the density", "program": "our DFT code", "known_error": "In our tests on over 100 crystals, our DFT code's and VASP's mean charges of an element differed by 0.01 e in the median, and by about 0.3 e at most, in perchlorates, where our DFT code's match a calculation with all the electrons."}, "notes": ["Sites are numbered by element in the order of the structure's list, and are given only where an element's atoms differ by 0.05 e or more.", "A Bader charge is not an oxidation state: in a salt it's usually smaller, and in an alloy it also counts how the atoms share the space.", "Our own script averages the atoms' charges, and gives any maximum of the density on a bond between two like atoms of a non-metal or metalloid to those atoms.", "Electrons between the atoms, as in an electride, count as an atom's unless the density has a maximum there.", "The remaining notes are on the crystal's structure and ground state.", "r²SCAN+U can choose the wrong magnetic order, or give one to a crystal that really has none."], "caution": "The crystal's structure or ground state is in some doubt; see the notes after the results.", "structure": {"cell": {"a": 6.2, "c": 5.708}, "sites": [["Mn", "4a", 0, 0, 0], ["Al", "4a", 0, 0, 0.4919], ["O", "8b", 0, 0.302, 0.4935], ["O", "8b", 0, 0.3046, 0.9942]], "relaxed_in": "r²SCAN+U (U = 1.7 eV on Mn)", "starting_structure": "a calculated one from the Alexandria database"}, "values": {"mean_charges_e": {"Mn": 2.08, "Al": 2.6, "O": -1.17}, "charges_of_unlike_sites_e": {"O1": -1.22, "O2": -1.12}, "mean_basin_volumes_Å3": {"Mn": 6.5, "Al": 3.1, "O": 11.3}}, "ground_state": {"method": "r²SCAN+U", "program": "our DFT code", "energy_above_hull_meV_per_atom": 125, "magnetic_order": "ferromagnetic"}, "notes_on_the_results": {"notes": ["The remaining notes are on the crystal's structure and ground state.", "The crystal comes out as a metal with its U, which suits insulators: a U favours moments, and an order of charges or orbitals that would open a gap can be missed."]}, "run_times": {"this_property": ["Our DFT code, r²SCAN+U single point with Bader charges (12 atoms, 768 k-points, spin-polarised): 32 s on 16 vCPUs (AMD EPYC)."]}}